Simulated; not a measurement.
{"formula": "Ca4NH5", "space_group": "Immm", "property": "spin–orbit splittings at the band edges", "method": {"name": "r²SCAN with spin–orbit coupling", "program": "dft", "known_error": "In our tests on 11 semiconductors with no atom heavier than tellurium, r²SCAN's split-off energies were typically 5% under the measured ones (in Carrier and Wei, arXiv:cond-mat/0403409), while its gaps are usually too narrow, and its spin splittings have had only one test against measurement (Sakano et al., arXiv:1205.3005)."}, "notes": ["The bands, and so the gap, were made self-consistent with spin–orbit coupling, with no atom moved.", "The crystal has an inversion, which with time reversal keeps every level twofold, so no band's spins are split.", "Coordinates of k are in the reciprocal axes of the conventional cell.", "The remaining notes are on the crystal's structure and ground state.", "The gap in r²SCAN is typically 20 to 30% too narrow, by our tests."], "structure": {"cell": {"a": 3.588, "b": 6.529, "c": 12.838}, "sites": [["Ca", "4g", 0, 0.2583, 0], ["Ca", "4i", 0, 0, 0.3065], ["N", "2c", 0.5, 0.5, 0], ["H", "2b", 0, 0.5, 0.5], ["H", "8l", 0, 0.2703, 0.1774]], "relaxed_in": "r²SCAN", "starting_structure": "a calculated one from the Alexandria database"}, "values": {"r²SCAN_gap_without_the_coupling_eV": 1.77, "r²SCAN_gap_with_the_coupling_eV": 1.76, "valence_top_at": "zone-boundary point k = (0, 0.5, 0.5)", "conduction_bottom_at": "Γ", "valence_spin_splitting_meV": 0, "valence_spin_splitting_coefficient_α_eV_Å": 0, "conduction_spin_splitting_meV": 0, "conduction_spin_splitting_coefficient_α_eV_Å": 0}, "ground_state": {"method": "r²SCAN", "program": "dft", "energy_above_hull_meV_per_atom": 52, "magnetic_order": "none"}, "notes_on_the_results": {"notes": ["Without the coupling, neither edge is a threefold level that lies clear of the other bands, so no split-off energy is given."]}, "run_times": {"this_property": ["r²SCAN+SOC single point with band energies (10 atoms, 60 k-points, with a search for the band edges over many further k-points): 9 s on 16 vCPUs (Intel Xeon)."]}}